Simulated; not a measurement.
{"series": "Crystals in I4/mcm with 2+8 Ta and 2+4 X in the primitive cell: Hall coefficients", "what_changes": "the element X, and at times its site or the structure's type", "about": "These values are gathered from the members' own records, and the series may have further members that aren't given here. A pair of members is compared in the methods that have both. The methods disagree on it if two put it in opposite orders, each by more than any stated margin, and it's otherwise too close to tell if one is within that margin. Signs are counted likewise. A percentage is null where the mean size is within the margin. Agreement between methods doesn't show that they're right.", "quantities": [{"quantity": "the mean weak-field Hall coefficient at 295 K, for equal mean free paths, in 1e-10 m³/C", "methods_and_checks": ["Plane-wave PAW DFT, on perfect crystals at zero pressure, some of which may really be disordered, or stable only at another pressure or temperature. The main method is r²SCAN. Every method takes the main one's 0 K lattice. The transport is semiclassical, and the scattering isn't calculated: all states are assumed to have equal paths. The mean is a third of the Hall tensor's trace, and is negative for electrons. Our Hall coefficients missed their lab check, which was fixed beforehand for equal paths. In 15 nonmagnetic compounds at room temperature, two of them silicides and none an aluminide, the main method's differed from the measured ones by a median 59%, with one sign wrong, and 5 of 14 elements' signs were wrong too. For equal times the compounds' differed by 57%, with no sign wrong. With the phonons' own scattering they differed by 39%, with no sign wrong, in the 14 that gave a value. Most of the measurements are of films or were read off figures, and three doubtful ones were left out. Other studies of three of our worst misses, which we looked for only afterwards, differ from those used by up to tenfold and lie nearer to ours, so these figures may overstate our errors up to twofold."], "members": [{"member": "Ta5Si3 (I4/mcm)", "note": "In HSE06 the program warned of a possible lower state, with a gap or unpaired spins, though true metals can get that warning too. None was searched for.", "r²SCAN": -4.65, "PBEsol": -4.6, "LAK": -4.58, "HSE06": -4.56, "r²SCAN with spin–orbit coupling": -4.78}, {"member": "Ta5Ga3 (I4/mcm)", "note": "In HSE06 the program warned of a possible lower state, with a gap or unpaired spins, though true metals can get that warning too. None was searched for. In r²SCAN its ρλ differs 2.4-fold between directions, so a polycrystal's Hall coefficient can lie far from this mean. In LAK the Hall tensor's terms change sharply with energy, which our row of energies may not resolve, so at 295 K it may be 10% off or more.", "r²SCAN": 4.83, "PBEsol": 2.79, "LAK": 6.0, "HSE06": 6.4, "r²SCAN with spin–orbit coupling": 4.54}, {"member": "Ta5Ge3 (I4/mcm)", "note": "In HSE06 the program warned of a possible lower state, with a gap or unpaired spins, though true metals can get that warning too. None was searched for. The mean Hall coefficient's sign depends on the scattering: r²SCAN's for equal paths is the opposite of that for equal times, and so may be wrong.", "r²SCAN": 9.17, "PBEsol": 5.82, "LAK": 11.9, "HSE06": 14.4, "r²SCAN with spin–orbit coupling": -4.53}], "agreement": {"margin": 0.05, "all methods": {"on_each_member's_sign": {"agree": 2, "disagree": 1}, "on_each_pair's_order": {"agree": 2, "disagree": 1}}, "PBEsol against r²SCAN": {"on_each_member's_sign": {"agree": 3, "disagree": 0}, "on_each_pair's_order": {"agree": 3, "disagree": 0}, "mean_difference": -1.78, "mean_absolute_difference_as_percent_of_the_mean_size": 29.2, "mean_absolute_difference_in_changes_between_members_as_percent_of_their_mean_size": 24.6}, "LAK against r²SCAN": {"on_each_member's_sign": {"agree": 3, "disagree": 0}, "on_each_pair's_order": {"agree": 3, "disagree": 0}, "mean_difference": 1.32, "mean_absolute_difference_as_percent_of_the_mean_size": 21.3, "mean_absolute_difference_in_changes_between_members_as_percent_of_their_mean_size": 19.2}, "HSE06 against r²SCAN": {"on_each_member's_sign": {"agree": 3, "disagree": 0}, "on_each_pair's_order": {"agree": 3, "disagree": 0}, "mean_difference": 2.3, "mean_absolute_difference_as_percent_of_the_mean_size": 36.9, "mean_absolute_difference_in_changes_between_members_as_percent_of_their_mean_size": 37.2}, "r²SCAN with spin–orbit coupling against r²SCAN": {"on_each_member's_sign": {"agree": 2, "disagree": 1}, "on_each_pair's_order": {"agree": 2, "disagree": 1}, "mean_difference": -4.71, "mean_absolute_difference_as_percent_of_the_mean_size": 75.7, "mean_absolute_difference_in_changes_between_members_as_percent_of_their_mean_size": 98.2}}}, {"quantity": "the mean weak-field Hall coefficient at 295 K, for equal relaxation times, in 1e-10 m³/C", "methods_and_checks": ["Plane-wave PAW DFT, on perfect crystals at zero pressure, some of which may really be disordered, or stable only at another pressure or temperature. The main method is r²SCAN. Every method takes the main one's 0 K lattice. The transport is semiclassical, and the scattering isn't calculated: all states are assumed to have equal times. The mean is a third of the Hall tensor's trace, and is negative for electrons. Our Hall coefficients missed their lab check, which was fixed beforehand for equal paths. In 15 nonmagnetic compounds at room temperature, two of them silicides and none an aluminide, the main method's differed from the measured ones by a median 59%, with one sign wrong, and 5 of 14 elements' signs were wrong too. For equal times the compounds' differed by 57%, with no sign wrong. With the phonons' own scattering they differed by 39%, with no sign wrong, in the 14 that gave a value. Most of the measurements are of films or were read off figures, and three doubtful ones were left out. Other studies of three of our worst misses, which we looked for only afterwards, differ from those used by up to tenfold and lie nearer to ours, so these figures may overstate our errors up to twofold."], "members": [{"member": "Ta5Si3 (I4/mcm)", "note": "In HSE06 the program warned of a possible lower state, with a gap or unpaired spins, though true metals can get that warning too. None was searched for.", "r²SCAN": -5.52, "PBEsol": -5.81, "LAK": -5.22, "HSE06": -5.26, "r²SCAN with spin–orbit coupling": -5.99}, {"member": "Ta5Ga3 (I4/mcm)", "note": "In HSE06 the program warned of a possible lower state, with a gap or unpaired spins, though true metals can get that warning too. None was searched for. In r²SCAN its ρλ differs 2.4-fold between directions, so a polycrystal's Hall coefficient can lie far from this mean. In LAK the Hall tensor's terms change sharply with energy, which our row of energies may not resolve, so at 295 K it may be 10% off or more.", "r²SCAN": 7.9, "PBEsol": 5.44, "LAK": 7.79, "HSE06": 9.0, "r²SCAN with spin–orbit coupling": 7.42}, {"member": "Ta5Ge3 (I4/mcm)", "note": "In HSE06 the program warned of a possible lower state, with a gap or unpaired spins, though true metals can get that warning too. None was searched for. The mean Hall coefficient's sign depends on the scattering: r²SCAN's for equal paths is the opposite of that for equal times, and so may be wrong.", "r²SCAN": -1.77, "PBEsol": -4.26, "LAK": 1.12, "HSE06": 3.33, "r²SCAN with spin–orbit coupling": -19.7}], "agreement": {"margin": 0.05, "all methods": {"on_each_member's_sign": {"agree": 2, "disagree": 1}, "on_each_pair's_order": {"agree": 2, "disagree": 1}}, "PBEsol against r²SCAN": {"on_each_member's_sign": {"agree": 3, "disagree": 0}, "on_each_pair's_order": {"agree": 3, "disagree": 0}, "mean_difference": -1.75, "mean_absolute_difference_as_percent_of_the_mean_size": 34.5, "mean_absolute_difference_in_changes_between_members_as_percent_of_their_mean_size": 16.4}, "LAK against r²SCAN": {"on_each_member's_sign": {"agree": 2, "disagree": 1}, "on_each_pair's_order": {"agree": 3, "disagree": 0}, "mean_difference": 1.03, "mean_absolute_difference_as_percent_of_the_mean_size": 21.7, "mean_absolute_difference_in_changes_between_members_as_percent_of_their_mean_size": 22.4}, "HSE06 against r²SCAN": {"on_each_member's_sign": {"agree": 2, "disagree": 1}, "on_each_pair's_order": {"agree": 3, "disagree": 0}, "mean_difference": 2.15, "mean_absolute_difference_as_percent_of_the_mean_size": 42.5, "mean_absolute_difference_in_changes_between_members_as_percent_of_their_mean_size": 36.1}, "r²SCAN with spin–orbit coupling against r²SCAN": {"on_each_member's_sign": {"agree": 3, "disagree": 0}, "on_each_pair's_order": {"agree": 2, "disagree": 1}, "mean_difference": -6.29, "mean_absolute_difference_as_percent_of_the_mean_size": 124.3, "mean_absolute_difference_in_changes_between_members_as_percent_of_their_mean_size": 130.1}}}, {"quantity": "the transverse magnetoresistance at 295 K, in 10 T and for a path of 10 nm, in %", "methods_and_checks": ["Plane-wave PAW DFT, on perfect crystals at zero pressure, some of which may really be disordered, or stable only at another pressure or temperature. The main method is r²SCAN. Every method takes the main one's 0 K lattice. The transport is semiclassical, and the scattering isn't calculated: all states are assumed to have equal paths. It's a mean over three axes at right angles, and has no lab check."], "members": [{"member": "Ta5Si3 (I4/mcm)", "note": "In HSE06 the program warned of a possible lower state, with a gap or unpaired spins, though true metals can get that warning too. None was searched for.", "r²SCAN": 3.6, "PBEsol": 3.7, "LAK": 3.7, "HSE06": 3.5, "r²SCAN with spin–orbit coupling": 2.8}, {"member": "Ta5Ga3 (I4/mcm)", "note": "In HSE06 the program warned of a possible lower state, with a gap or unpaired spins, though true metals can get that warning too. None was searched for.", "r²SCAN": 4.0, "PBEsol": 3.8, "LAK": 4.0, "HSE06": 4.2, "r²SCAN with spin–orbit coupling": 2.6}, {"member": "Ta5Ge3 (I4/mcm)", "note": "In HSE06 the program warned of a possible lower state, with a gap or unpaired spins, though true metals can get that warning too. None was searched for.", "r²SCAN": 4.8, "PBEsol": 4.2, "LAK": 5.0, "HSE06": 5.0, "r²SCAN with spin–orbit coupling": 1.8}], "agreement": {"margin": 0.01, "all methods": {"on_each_member's_sign": {"agree": 3, "disagree": 0}, "on_each_pair's_order": {"agree": 0, "disagree": 3}}, "PBEsol against r²SCAN": {"on_each_member's_sign": {"agree": 3, "disagree": 0}, "on_each_pair's_order": {"agree": 3, "disagree": 0}, "mean_difference": -0.233, "mean_absolute_difference_as_percent_of_the_mean_size": 7.3, "mean_absolute_difference_in_changes_between_members_as_percent_of_their_mean_size": 58.3}, "LAK against r²SCAN": {"on_each_member's_sign": {"agree": 3, "disagree": 0}, "on_each_pair's_order": {"agree": 3, "disagree": 0}, "mean_difference": 0.1, "mean_absolute_difference_as_percent_of_the_mean_size": 2.4, "mean_absolute_difference_in_changes_between_members_as_percent_of_their_mean_size": 16.7}, "HSE06 against r²SCAN": {"on_each_member's_sign": {"agree": 3, "disagree": 0}, "on_each_pair's_order": {"agree": 3, "disagree": 0}, "mean_difference": 0.1, "mean_absolute_difference_as_percent_of_the_mean_size": 4.0, "mean_absolute_difference_in_changes_between_members_as_percent_of_their_mean_size": 25.0}, "r²SCAN with spin–orbit coupling against r²SCAN": {"on_each_member's_sign": {"agree": 3, "disagree": 0}, "on_each_pair's_order": {"agree": 0, "disagree": 3}, "mean_difference": -1.73, "mean_absolute_difference_as_percent_of_the_mean_size": 41.9, "mean_absolute_difference_in_changes_between_members_as_percent_of_their_mean_size": 183.3}}}]}